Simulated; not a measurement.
{"formula": "AuAsS", "space_group": "Pca2_1", "property": "spontaneous polarisation and its reversal", "method": {"name": "r²SCAN+rVV10, with a search for a non-polar structure from which the Berry phase could be followed, at 0 K", "program": "The DFT code, with our own scripts for that search", "known_error": "In our tests on eight crystals a second program repeated the reference's energy within about 4 meV per atom, but those references all had sound paths to their crystals, and lay less than 200 meV per atom above them."}, "notes": ["The reference was relaxed with its symmetry held, and is given with its own axes, origin and order of sites.", "Of four far references that were found, DFT was given only the two that a learned potential, PET-OMat, chose after relaxing each itself. No value here is the potential's.", "References were sought only in the crystal's primitive cell. An antipolar order that needs a larger cell wasn't tried, and could lie far lower, even below the crystal.", "The values leave out spin–orbit coupling."], "caution": "Some of these results are doubtful; see the notes after them.", "structure": {"cell": {"a": 7.948, "b": 5.825, "c": 5.666}, "sites": [["Au", "4a", 0.0016, 0.2494, 0], ["As", "4a", 0.0988, 0.1393, 0.4011], ["S", "4a", 0.0871, 0.6406, 0.1033]], "relaxed_in": "r²SCAN+rVV10", "starting_structure": "a calculated one from the Alexandria database"}, "values": {"spontaneous_polarisation_μC_per_cm2": null, "switching_barrier_upper_bound_meV_per_atom": null, "polar_well_depth_upper_bound_meV_per_atom": null, "ideal_switching_field_upper_bound_MV_per_cm": null, "reference_energy_above_the_crystal_meV_per_atom": 135, "reference_structure": {"space_group": "Pbcm", "cell": {"a": 5.623, "b": 10.596, "c": 5.055}, "sites": [["Au", "4d", 0.2318, 0.0732, 0.25], ["As", "4d", 0.173, 0.4773, 0.25], ["S", "4d", 0.3766, 0.6519, 0.25]]}}, "ground_state": {"method": "r²SCAN+rVV10", "program": "dft", "energy_above_hull_meV_per_atom": 5, "magnetic_order": "none"}, "notes_on_the_results": {"notes": ["No polarisation or barrier is given. The reference is a non-polar structure halfway to the reversed crystal, but it has no gap, or one under 0.15 eV, in r²SCAN+rVV10 (whose gaps are usually too narrow). Each atom is taken straight to a nearby place of its kind in the reversed copy, so routes on which a group turns far, and most on which layers slide, aren't tried.", "With no path to it, a reference this high says little of how firmly the crystal is polar, and no depth is given for the polar well.", "The search went on to far references, which take a large shear, or a shift of over 1.2 Å for some atom or 0.56 Å as a root mean square, but any that DFT was given couldn't be relaxed, or changed too far as it relaxed.", "The remaining notes are on the crystal's structure and ground state.", "At its size, the gap in r²SCAN+rVV10 is typically 20 to 40% too narrow, by our tests, and can be under half the real one."]}, "run_times": {"this_property": ["r²SCAN+rVV10 relaxation, 8 runs (12 atoms): from 17 s (160 k-points, 8 steps) to 89 s (350 k-points, 8 steps) on 16 vCPUs (Intel Xeon), summing to 5.0 min.", "The learned potential PET-OMat, screening of polarisation-switching paths (12 atoms, 4 paths): 24 s on 4 vCPUs (AMD EPYC).", "r²SCAN+rVV10 single point, 2 runs (12 atoms): 11 s (360 k-points) and 30 s (350 k-points) on 16 vCPUs (Intel Xeon).", "Together these used 93 vCPU-minutes."]}}